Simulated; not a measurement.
{"formula": "GeO2", "space_group": "P4_2/mnm", "property": "point defect", "of": {"defect": "interstitial Ge"}, "method": {"name": "HSE06 supercell at one k-point, with the atoms relaxed from where r²SCAN left them after a search in PBEsol, and corrected for its size, with r²SCAN's changes of energy in a larger supercell of 234 atoms", "program": "VASP 6.6.1, with our DFT code for the band gap and the permittivities, and pydefect 0.10.1 for the correction", "known_error": "This sort of defect wasn't checked systematically, but donors' levels deeper than 0.1 eV were 0.3 eV from measured ones on average, and anion vacancies' 0.5 eV; those tests had no larger supercell and no relaxation in the hybrid."}, "notes": ["Charges from +4 to 0 were calculated, in a supercell of 96 atoms whose images lie 10.5 Å apart. There, at one mean-value k-point, away from Γ, VASP relaxed 22 defect structures with PBEsol, and then, with r²SCAN, the best at each charge that the defect held. A relaxation stops, often at its first step in the second functional, once it is predicted to gain under 4 meV more in the first or 8 meV in the second, and that gain is counted. One that runs out of steps may have up to 50 meV left. The size correction (after Kumagai and Oba) uses a static permittivity of 10.4 to 14.1 by axis.", "Each charge's spin was chosen in PBEsol, at a k-point that splits degenerate levels, so a higher one may be the true one. Only the nearest neighbours are listed, so longer bonds may be left out.", "The remaining notes are on the crystal's structure and ground state.", "The gap in r²SCAN is typically 20 to 30% too narrow, by our tests."], "caution": "Some of these results are doubtful; see the notes after them.", "structure": {"cell": {"a": 4.411, "c": 2.87}, "sites": [["Ge", "2a", 0, 0, 0], ["O", "4f", 0.306, 0.306, 0]], "relaxed_in": "r²SCAN", "starting_structure": "a measured one from the Crystallography Open Database"}, "values": {"host_band_gap_eV": 3.76, "stable_charges": [4, 2, 1, 0], "further_charges_may_be_stable": true, "transition_levels": [{"charges": "+4/+2", "above_valence_band_eV": 2.35, "below_conduction_band_eV": 1.41}, {"charges": "+2/+1", "above_valence_band_eV": 3.67, "below_conduction_band_eV": 0.09, "kind": "shallow donor"}, {"charges": "+1/0", "above_valence_band_eV": 3.74, "below_conduction_band_eV": 0.02, "kind": "shallow donor"}]}, "ground_state": {"method": "r²SCAN", "program": "our DFT code", "energy_above_hull_meV_per_atom": 0, "magnetic_order": "none"}, "notes_on_the_results": {"notes": ["VASP then relaxed the perfect cell and five of the defect's structures in HSE06, on the same lattice. The perfect cell's atoms hardly moved. The valence-band top is the perfect cell's highest level, moved by r²SCAN's step from its k-point to the true top. The gap of 3.76 eV is HSE06's by our DFT code on r²SCAN's structure, plus the 0.02 eV by which relaxing widened it at the cell's k-point.", "With r²SCAN, VASP also relaxed the states that are stable or nearly so in a larger supercell, of 234 atoms whose images lie 13.5 Å apart, and corrected them likewise. That changed their energies by −0.15 eV at +4, −0.21 eV at +3 and −0.27 eV at +2. HSE06 wasn't run in that cell, and its energies at those charges are given the same changes.", "As the Fermi level rises through the gap, the defect's charge goes from +4 to +2, then +1, then 0. (+4/+2) lies 2.35 eV above the valence-band top and 1.41 eV below the conduction-band bottom. It takes more than one electron at once (negative U), and there the charge +3 lies 0.45 eV higher. (+2/+1) is shallow: no deeper state of its electron was found, and a hydrogen-like model with a calculated band mass of 0.27 free-electron masses binds it by roughly 0.09 eV. (+1/0) is shallow: no deeper state of its electron was found, and a hydrogen-like model with a calculated band mass of 0.27 free-electron masses binds it by roughly 0.022 eV. No negative state was found to be stable in the gap.", "Counting from the valence-band top, the study from r²SCAN's energies, in HSE06's gap of 3.74 eV on r²SCAN's structure, has (+4/+2) at 2.39 eV; (+2/+1) shallow, about 0.09 eV from the conduction-band bottom by a hydrogen-like model; (+1/0) shallow, about 0.022 eV from the conduction-band bottom by a hydrogen-like model.", "At a charge of +2, it has 4 O at 1.78 to 1.99 Å, and one Ge atom has moved 1.1 Å away from it. At a charge of +4, it has 4 O at 1.72 to 1.81 Å, and one Ge atom has moved 1.5 Å away from it.", "In HSE06 some of the charge is in a band at a charge of +1, so that state is left out.", "The defect's own relaxation in HSE06 gained 0.05 eV at +4, 0.01 eV at +3, 0.01 eV at +2 and 0.02 eV at 0.", "The following capture's numbers are only for information, and aren't settled, since one of its two states isn't counted as stable. At a charge of +2 the defect can capture a hole from the valence-band top, which frees 1.90 eV. The atoms then move, by 1.9 amu^½ Å in mass-weighted distance, and give 1.37 eV to phonons, so the emission peaks at 0.53 eV. Of that relaxation, 0.36 eV is the correction for the cell's size, mostly for the ions' polarisation beyond it. The motion and its forces are only those within the cell. By the forces that set off that motion, the phonons' mean energy is 73 meV, and so the Huang–Rhys factor is 19. That makes the band 0.75 eV wide at half its height in the cold, and 0.79 eV at 300 K. The two states' parabolas cross 0.05 eV up, which is the classical barrier to capture without light. Any error in HSE06's gap passes into these energies. This capture is at the level (+3/+2), 1.90 eV above the valence-band top and 1.86 eV below the conduction-band bottom. That isn't among the levels above, since the state at a charge of +3 misses being stable by 0.45 eV where it comes nearest. In that state, with one unpaired electron and 77% of the atoms' spin on two Ge and four O, it has 4 O at 1.74 to 1.90 Å, and one Ge atom has moved 1.2 Å away from it.", "No run was made at a negative charge, since the search stops where PBEsol shows no level of the defect's own for more electrons, so such a state isn't ruled out. No search was made for a distortion that traps its electron on the host's atoms, and one so light is taken to stay free.", "These further numbers aren't settled. A state at a charge of +1 isn't counted, since some of the charge is in a band. If it is counted, then by HSE06's own states, at +4, +3, +2, +1 and 0, (+2/+1) lies 0.95 eV inside the conduction band. The energy of so spread an electron depends on the cell. At its one k-point, the perfect crystal's lowest empty level lies 1.05 eV above the conduction-band bottom, and the electron gains up to 0.15 eV by exchange with itself.", "A shallow level's depth isn't the hybrid's own, since the model takes its mass and permittivity from the study in r²SCAN. HSE06 often makes so wide a gap too narrow, by a few tenths of an eV or, in the widest, by over 2 eV, so levels may lie further from one edge or both than is given, and one just inside the true gap may be missed."]}, "run_times": {"this_property": ["Our DFT code, r²SCAN single point (6 atoms, 160 k-points): 4 s on 4 vCPUs (AMD EPYC).", "Our DFT code, HSE06 single point (6 atoms, 200 k-points): 10 s on 16 vCPUs (AMD EPYC).", "Our DFT code, r²SCAN single point with band energies (6 atoms, 490 k-points, bands at 4 k-points): 6 s on 4 vCPUs (AMD EPYC).", "Our DFT code, r²SCAN DFPT Γ-point phonons, permittivity and Born charges with their ground state (6 atoms, 250 k-points, 250-point k-mesh for the density and further k-points of its own for the field's response): 24 s on 4 vCPUs (AMD EPYC).", "pydefect, finite-size charge corrections, 29 runs: 2 to 3 s each on 4 vCPUs (AMD EPYC), summing to 74 s.", "Its runs, timed or not, include those on the perfect crystal, and the semilocal search for the defect's structures."]}}